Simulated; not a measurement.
{"formula": "Hf2CN", "space_group": "R-3m", "property": "surface energy and work function", "of": {"face": "(1 0 -1 1)", "termination": "half a plane of N, with Hf at 0.69 Å beneath it as cut"}, "method": {"name": "r²SCAN on a slab", "program": "dft", "known_error": "In our r²SCAN tests, work functions were 0.2 eV too low on average and up to 0.7 (37 faces of 16 crystals), and five elements' mean surface energies within 21% of measurement; compounds' are untested."}, "notes": ["The surface stress is rough: in our test on one face of a metal, it went from 0.8 to 1.9 N/m with the mesh and the thickness.", "The cut leaves half of one plane on each side, and a face that ends in a whole plane can have very different values.", "The cut breaks 40.1 Hf–Hf (3.21 to 3.28 Å), 17.2 Hf–N (2.31 Å) and 11.5 Hf–C (2.28 Å) bonds per nm², for the two new faces together.", "The slab is bare and stoichiometric. A learned potential (PET-OMat) chose its cut and starting positions, from which r²SCAN relaxed it. A reconstruction may have been missed, and no other thickness was tried.", "The values leave out spin–orbit coupling."], "caution": "The crystal's structure or ground state is in some doubt; see the notes after the results.", "values": {"surface_energy_J_per_m2": 2.68, "work_function_eV": 3.67, "tensile_surface_stress_averaged_over_directions_N_per_m": -0.2, "outer_atoms_move_out_from_slab_middle_A": {"N": -0.24}}, "structure": {"cell": {"a": 3.242, "c": 15.892}, "sites": [["Hf", "6c", 0, 0, 0.2514], ["C", "3a", 0, 0, 0], ["N", "3b", 0, 0, 0.5]], "relaxed_in": "r²SCAN", "starting_structure": "a calculated one from the Materials Project", "slab": {"atoms": 48, "thickness_A": 16.6, "surface_cell": {"a": 5.62, "b": 6.48, "gamma": 73.2}}}, "ground_state": {"method": "r²SCAN", "program": "dft", "energy_above_hull_meV_per_atom": 9, "magnetic_order": "none"}, "notes_on_the_results": {"notes": ["Another cut of this face gives 2.89 J/m², as the mean of its two sides.", "The remaining notes are on the crystal's structure and ground state.", "The crystal lies 9 meV per atom above another structure of this formula, one from our own calculations in space group I4_1/amd."]}, "run_times": {"this_property": ["The learned potential PET-OMat, first guess at the structure, which DFT may not use (4 atoms): 10 s on 4 vCPUs (Intel Xeon).", "The learned potential PET-OMat, screening and relaxations of candidate slabs, 3 runs (at most 112 atoms): from 19 s (1 face) to 63 s (13 faces) on 16 vCPUs, summing to 1.9 min.", "r²SCAN relaxation in a fixed cell (28 atoms, 72 k-points, cell with vacuum, 6 steps): 4 s on one H100 GPU.", "r²SCAN single point (28 atoms, 153 k-points, cell with vacuum): 4 s on one H100 GPU.", "r²SCAN single point (4 atoms, 4,437 k-points): 30 s on 4 vCPUs (AMD EPYC 9R45).", "r²SCAN relaxation in a fixed cell, 3 runs (cell with vacuum): from 17 s (24 atoms, 84 k-points, 5 steps) to 72 s (48 atoms, 42 k-points, 5 steps) on 16 vCPUs (AMD EPYC), summing to 2.4 min.", "r²SCAN single point, 5 runs: from 35 s (8 atoms, 2,160 k-points) to 2.6 min (48 atoms, 90 k-points, cell with vacuum) on 16 vCPUs (Intel Xeon), summing to 6.2 min.", "r²SCAN single point (4 atoms, 4,080 k-points): 37 s on 4 vCPUs (AMD EPYC).", "Together these used 2.9 vCPU-hours and 8 s of an H100.", "These runs were for 4 cuts of its faces together."]}}